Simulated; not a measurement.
{"material": "amorphous SiO₂/largely crystalline HfO₂ with an oxide layer of 75% Sc and 25% Mo", "family": "dipole layers between amorphous silica and largely crystalline hafnia", "design": {"dopant": "Sc", "codopant": "Mo", "share": 25}, "added_cations_1e14_per_cm2": {"Mo": 1.81, "Sc": 5.44}, "method": "Learned potentials made this structure. NEP89 quenched the two films, and PET-MAD relaxed them, and then, with every mass set to 25 u, melted the middle of the stack at 5000 K, held it at 3200 K for 4.5 ps, cooled it to 1400 K in 9 ps and then to 100 K, and relaxed it. r²SCAN at 500 eV (PAW, Γ point, dipole correction) then relaxed it for up to 12 steps, towards 0.12 eV/Å. Atoms tagged 0 stayed where the potentials put them, and those tagged 2 moved as one body. The undoped stacks' and crystalline oxides' values were calculated beforehand in the DFT code, with the same PAW files. A threshold shift is the vacuum step of a blank, which is the same stack with a layer of HfO₂, less this stack's.", "check_against_measurements": "This method missed its check: for six elements, differences between mean shifts were 0.32 V off, where 0.25 was allowed and predicting no change gives 0.44. That supports a large change's direction, and not its size. The other quantities are unchecked. No measured shift was compared for Mo. Measured with Sc alone, in other stacks: −0.05 V for a whole film of its oxide, with fixed charge taken out (Adachi et al., ECS Transactions 11(4), 157, 2007).", "limits": "There is no silicon channel, gate metal or fixed charge, and the layer was put at the interface by hand. The potentials have no explicit long-range electrostatics. PET-MAD's energies favour large dipoles more than r²SCAN's do, so it probably exaggerates differences between layers. The slab's free faces can set its gap. The melt's height is fixed by an assumed volume for each oxide, which the added thickness mostly repeats.", "note": "This is one small glass. Its step scatters from glass to glass by 0.6 to 1.2 V, depending on the layer, so only the mean of many is a prediction. A state's shares are as the DFT code divides it among the atoms, and another division would give other shares.", "zero_of_the_shifts": "The blank only adds HfO₂ to HfO₂, which should shift nothing, yet its vacuum step lies 0.26 ± 0.05 V from that of the stack with no layer, for an unknown cause. So the zero of these shifts is unsure by about that much, and those from the blank were mostly more negative than the measured ones. This layer's mean shift is negative from the blank and positive from the stack with no layer, so the calculation doesn't show which way it moves a threshold.", "threshold_shift_of_all_cells_V": {"mean": -0.052, "standard_error": 0.078, "cells": 125, "mean_from_the_stack_with_no_layer": 0.204}, "r2SCAN": {"vacuum_step_hafnia_less_silica_eV": -1.069, "slab_gap_eV": 3.224, "highest_filled_state_shares": {"O": 0.93, "Si": 0.0, "Hf": 0.05, "Sc": 0.02, "Mo": 0.0}, "lowest_empty_state_shares": {"O": 0.4, "Si": 0.01, "Hf": 0.01, "Sc": 0.05, "Mo": 0.54}, "threshold_shift_V": -0.456, "largest_force_left_eV_per_angstrom": 0.508, "dopants": {"Mo": {"effective_coordination_number": 4.13, "oxygen_bond_angstrom": 1.792, "share_of_its_oxygens_on_Si": 0.22, "share_of_its_oxygens_on_Hf": 0.22}, "Sc": {"effective_coordination_number": 4.91, "oxygen_bond_angstrom": 2.076, "share_of_its_oxygens_on_Si": 0.52, "share_of_its_oxygens_on_Hf": 0.39}}, "Si_O_Si_bridges": 42, "oxygens_on_one_Si": 12, "O_O_bonds": 0}, "structure_from_the_learned_potentials": {"cell_angstrom": [10.5, 10.5, 29.0], "elements": "O Si Si O O O Si O O O O Si O Si Si O Si Si O O O Si Si O O O O O O O O O Si O O O Si Si O O O Si O O O O Si O Si O Si O O O O Si O O Si Si O O Si Si O O Si O Si O O O Hf O O Hf O O Hf O O O Hf Hf Hf O O Hf O O Hf O O Hf O O O Hf O O O O O O Hf Hf O O O O O O O O O O O Hf Hf O O O O O O Hf Hf O O Hf O O Hf Hf Hf O O O O Hf O Hf Hf Hf O Sc O O O O Sc O Sc O O O Sc O O Sc O O O Sc Mo Mo O", "tags": "11011110011110101111101110110111100101000000001100000110011111001001000012212211222112212211122211111112211121121222122111212212221122222111122111111111111111111111111", "positions_angstrom": [[1.675, 2.471, 9.273], [2.024, 8.25, 9.274], [0.545, 3.571, 8.766], [0.136, 1.254, 12.859], [10.403, 4.366, 10.022], [8.478, 2.745, 11.839], [5.199, 3.563, 13.264], [4.433, 6.752, 5.179], [5.133, 9.379, 5.675], [8.072, 9.387, 10.301], [4.864, 5.492, 9.417], [9.624, 5.616, 10.711], [5.712, 5.468, 16.052], [8.955, 9.348, 6.816], [8.108, 9.276, 11.938], [5.259, 4.156, 5.235], [0.462, 7.966, 11.837], [5.727, 9.13, 16.104], [1.714, 3.791, 13.968], [4.429, 2.054, 9.478], [8.362, 5.224, 11.661], [8.358, 6.497, 8.069], [3.876, 9.927, 11.033], [5.991, 3.715, 11.879], [2.823, 3.179, 11.507], [4.256, 7.725, 7.616], [9.038, 6.575, 9.54], [0.131, 6.395, 11.711], [6.817, 6.023, 7.993], [8.201, 0.299, 12.549], [2.175, 0.076, 14.34], [9.66, 8.813, 12.327], [5.631, 0.91, 9.278], [9.848, 2.943, 7.792], [9.446, 10.3, 8.03], [4.005, 9.14, 12.404], [4.066, 5.213, 5.613], [2.969, 2.2, 10.254], [5.896, 3.523, 7.645], [5.955, 1.586, 5.72], [10.474, 4.151, 5.502], [6.244, 3.152, 6.099], [1.408, 8.662, 7.852], [2.59, 8.597, 5.612], [10.284, 9.016, 5.89], [8.441, 7.936, 7.389], [7.49, 3.895, 11.313], [9.659, 0.961, 10.392], [6.064, 0.06, 6.333], [7.864, 3.404, 5.913], [1.165, 8.214, 6.319], [2.559, 4.74, 5.165], [1.379, 4.453, 7.668], [7.264, 1.159, 9.28], [2.851, 0.751, 11.148], [1.242, 4.994, 6.117], [0.971, 6.608, 6.148], [2.518, 6.689, 9.22], [9.301, 1.37, 11.938], [8.608, 0.195, 9.419], [5.342, 10.429, 10.542], [7.196, 4.052, 9.726], [9.262, 3.897, 6.577], [3.867, 6.323, 8.406], [3.282, 9.118, 9.766], [5.434, 0.229, 7.833], [4.122, 8.143, 6.018], [0.872, 8.469, 10.375], [6.134, 4.733, 8.706], [9.126, 5.378, 7.219], [7.634, 10.082, 6.176], [3.843, 5.244, 7.212], [3.79, 2.371, 18.389], [5.499, 7.852, 22.018], [5.498, 0.076, 21.824], [0.468, 2.557, 18.438], [8.998, 7.852, 22.016], [7.25, 5.366, 23.779], [10.304, 8.746, 17.179], [3.728, 6.192, 20.214], [9.001, 0.075, 21.825], [0.248, 2.925, 23.829], [8.999, 4.073, 23.406], [8.988, 5.576, 19.536], [7.148, 2.744, 18.635], [3.748, 5.367, 23.78], [8.997, 2.602, 22.016], [3.588, 7.948, 17.839], [3.748, 8.175, 23.831], [7.248, 2.924, 23.835], [8.946, 0.12, 19.616], [5.168, 3.846, 18.666], [0.139, 9.338, 19.296], [9.0, 9.322, 23.408], [0.249, 8.174, 23.831], [0.25, 0.117, 23.782], [0.037, 10.395, 15.997], [1.845, 5.464, 19.618], [1.938, 9.16, 17.343], [3.822, 1.234, 20.172], [6.35, 3.407, 14.398], [7.198, 9.321, 19.878], [0.868, 2.434, 16.577], [0.248, 5.367, 23.78], [1.999, 4.072, 23.406], [7.266, 8.023, 18.337], [8.589, 9.633, 17.815], [5.602, 9.369, 17.737], [7.248, 0.115, 23.782], [2.316, 3.572, 19.111], [7.404, 4.207, 19.983], [9.0, 5.326, 21.822], [2.242, 6.563, 18.035], [2.0, 0.075, 21.825], [5.499, 5.326, 21.823], [5.499, 2.601, 22.019], [7.21, 1.306, 20.203], [5.499, 4.073, 23.406], [7.248, 6.737, 22.306], [5.434, 6.907, 18.28], [3.745, 1.697, 16.471], [7.269, 6.719, 20.077], [1.999, 2.601, 22.017], [0.28, 1.232, 20.193], [3.749, 2.925, 23.832], [3.748, 1.486, 22.308], [5.59, 5.473, 19.711], [7.249, 8.174, 23.833], [1.998, 5.326, 21.823], [1.999, 9.322, 23.407], [10.471, 4.422, 18.898], [3.666, 9.155, 19.516], [0.248, 6.736, 22.305], [5.5, 9.323, 23.408], [0.247, 1.486, 22.306], [1.998, 7.853, 22.015], [3.749, 0.116, 23.783], [0.216, 6.521, 20.25], [5.948, 10.389, 15.176], [1.875, 10.202, 19.743], [2.047, 1.083, 18.36], [7.248, 1.487, 22.308], [3.748, 6.737, 22.305], [5.467, 10.416, 19.691], [4.26, 8.422, 15.828], [8.112, 7.465, 14.511], [7.896, 4.688, 17.601], [7.271, 8.277, 12.847], [3.228, 4.44, 16.233], [1.393, 8.422, 13.05], [2.247, 1.995, 13.012], [9.067, 7.095, 18.077], [5.424, 1.731, 15.433], [9.798, 8.161, 15.204], [6.87, 2.692, 16.567], [5.607, 1.351, 18.321], [1.863, 0.748, 16.32], [4.332, 4.92, 13.537], [9.003, 1.854, 18.45], [0.167, 9.9, 14.094], [8.187, 5.455, 14.845], [2.426, 6.685, 14.69], [6.961, 8.059, 16.071], [3.107, 8.72, 14.052], [2.847, 4.976, 14.667], [7.103, 4.536, 15.945], [4.299, 2.249, 13.622]]}, "structure_after_r2SCAN": {"cell_angstrom": [10.5, 10.5, 29.0], "elements": "O Si Si O O O Si O O O O Si O Si Si O Si Si O O O Si Si O O O O O O O O O Si O O O Si Si O O O Si O O O O Si O Si O Si O O O O Si O O Si Si O O Si Si O O Si O Si O O O Hf O O Hf O O Hf O O O Hf Hf Hf O O Hf O O Hf O O Hf O O O Hf O O O O O O Hf Hf O O O O O O O O O O O Hf Hf O O O O O O Hf Hf O O Hf O O Hf Hf Hf O O O O Hf O Hf Hf Hf O Sc O O O O Sc O Sc O O O Sc O O Sc O O O Sc Mo Mo O", "tags": "11011110011110101111101110110111100101000000001100000110011111001001000012212211222112212211122211111112211121121222122111212212221122222111122111111111111111111111111", "positions_angstrom": [[1.676, 2.466, 9.223], [1.997, 8.294, 9.299], [0.545, 3.571, 8.766], [0.216, 1.799, 12.678], [10.421, 4.33, 10.039], [8.193, 2.664, 11.844], [5.148, 4.046, 13.124], [4.433, 6.752, 5.179], [5.133, 9.379, 5.675], [8.047, 9.604, 10.302], [4.861, 5.485, 9.41], [9.715, 5.631, 10.715], [5.902, 6.331, 15.538], [8.955, 9.348, 6.816], [8.105, 9.346, 11.905], [5.259, 4.156, 5.235], [0.351, 7.984, 11.825], [5.388, 9.79, 15.967], [1.778, 4.137, 13.96], [4.444, 2.133, 9.409], [8.466, 5.196, 11.664], [8.358, 6.497, 8.069], [3.834, 10.054, 11.01], [5.927, 4.061, 11.729], [2.863, 3.39, 11.345], [4.256, 7.725, 7.616], [9.077, 6.562, 9.533], [0.329, 6.369, 11.641], [6.817, 6.023, 7.993], [8.767, 0.236, 12.587], [2.023, 0.525, 14.246], [9.295, 8.269, 12.153], [5.625, 0.974, 9.243], [9.848, 2.943, 7.792], [9.446, 10.3, 8.03], [3.885, 9.273, 12.387], [4.066, 5.213, 5.613], [2.991, 2.304, 10.182], [5.896, 3.523, 7.645], [5.955, 1.586, 5.72], [10.474, 4.151, 5.502], [6.244, 3.152, 6.099], [1.408, 8.662, 7.852], [2.59, 8.597, 5.612], [10.284, 9.016, 5.89], [8.441, 7.936, 7.389], [7.472, 3.983, 11.267], [9.656, 1.183, 10.262], [6.064, 0.06, 6.333], [7.864, 3.404, 5.913], [1.165, 8.214, 6.319], [2.559, 4.74, 5.165], [1.379, 4.453, 7.668], [7.25, 1.268, 9.185], [2.887, 0.92, 11.143], [1.242, 4.994, 6.117], [0.971, 6.608, 6.148], [2.546, 6.745, 9.249], [9.387, 1.587, 11.814], [8.603, 0.337, 9.355], [5.32, 10.517, 10.519], [7.262, 4.09, 9.67], [9.262, 3.897, 6.577], [3.867, 6.323, 8.406], [3.215, 9.24, 9.756], [5.434, 0.229, 7.833], [4.122, 8.143, 6.018], [0.813, 8.522, 10.374], [6.134, 4.733, 8.706], [9.126, 5.378, 7.219], [7.634, 10.082, 6.176], [3.843, 5.244, 7.212], [3.536, 3.305, 18.047], [5.238, 8.804, 21.776], [5.237, 1.027, 21.582], [0.229, 3.409, 18.216], [8.738, 8.803, 21.774], [6.99, 6.317, 23.537], [10.11, 9.487, 17.137], [3.453, 7.218, 19.849], [8.74, 1.026, 21.582], [-0.013, 3.876, 23.587], [8.738, 5.024, 23.164], [8.738, 6.428, 19.337], [6.908, 3.612, 18.43], [3.487, 6.318, 23.537], [8.736, 3.553, 21.774], [3.364, 8.663, 17.909], [3.487, 9.126, 23.589], [6.987, 3.876, 23.592], [8.693, 0.999, 19.408], [4.968, 4.695, 18.456], [-0.14, 10.21, 19.188], [8.739, 10.273, 23.166], [-0.012, 9.125, 23.588], [-0.011, 1.068, 23.539], [-0.127, 11.054, 15.861], [1.542, 6.324, 19.383], [1.743, 10.015, 17.424], [3.616, 2.207, 19.906], [6.331, 4.029, 14.227], [6.933, 10.243, 19.668], [0.593, 3.176, 16.362], [-0.013, 6.318, 23.537], [1.738, 5.023, 23.163], [7.03, 8.902, 18.159], [8.393, 10.451, 17.633], [5.293, 10.171, 17.581], [6.988, 1.066, 23.539], [2.078, 4.474, 18.835], [7.141, 5.108, 19.782], [8.74, 6.277, 21.579], [1.848, 7.42, 17.78], [1.739, 1.026, 21.582], [5.238, 6.278, 21.581], [5.238, 3.552, 21.776], [6.917, 2.221, 19.97], [5.238, 5.024, 23.164], [6.987, 7.688, 22.063], [5.246, 7.685, 18.031], [3.502, 2.393, 16.218], [7.019, 7.616, 19.863], [1.738, 3.552, 21.774], [0.051, 2.128, 19.96], [3.488, 3.876, 23.59], [3.488, 2.437, 22.065], [5.372, 6.321, 19.489], [6.988, 9.125, 23.591], [1.737, 6.277, 21.58], [1.738, 10.273, 23.164], [10.23, 5.271, 18.745], [3.462, 10.052, 19.456], [-0.013, 7.688, 22.063], [5.239, 10.274, 23.166], [-0.014, 2.437, 22.064], [1.738, 8.804, 21.772], [3.488, 1.067, 23.54], [-0.053, 7.428, 20.013], [5.568, 11.016, 14.992], [1.646, 11.085, 19.504], [1.826, 1.989, 18.153], [6.987, 2.438, 22.065], [3.487, 7.688, 22.063], [5.195, 11.347, 19.453], [3.954, 9.004, 15.8], [7.897, 8.001, 14.536], [7.752, 5.466, 17.401], [7.019, 8.776, 12.891], [3.348, 5.005, 16.189], [1.085, 8.84, 12.985], [2.282, 2.341, 12.932], [8.811, 7.92, 17.883], [5.327, 2.37, 15.437], [9.57, 8.827, 15.148], [6.856, 3.414, 16.385], [5.366, 2.217, 17.969], [1.653, 1.474, 16.165], [4.245, 5.395, 13.359], [8.766, 2.705, 18.266], [-0.032, 10.399, 14.026], [8.437, 5.984, 14.701], [2.281, 7.058, 14.511], [6.722, 8.85, 15.98], [2.854, 9.138, 14.0], [2.839, 5.405, 14.579], [7.163, 5.194, 15.668], [4.29, 2.744, 13.559]]}, "run_times": ["melt and quench of 2 cells with the learned potential PET-MAD, 64 runs (167 atoms): 2,486 to 5,265 s each on 4 vCPUs (AMD EPYC, Intel Xeon).", "r²SCAN relaxation, 127 runs (167 atoms): 100 to 968 s each on 16 vCPUs (AMD EPYC, Intel Xeon).", "HSE06 single point, 4 runs (167 atoms): 435 to 449 s each on 16 vCPUs (AMD EPYC)."]}